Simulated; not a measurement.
{"formula": "Eu2Ta2O7", "space_group": "Cmcm", "property": "plasma frequency and Fermi velocity", "method": {"name": "r²SCAN", "program": "The DFT code and BoltzTraP2 26.3.1", "known_error": "In our tests on 28 metals, its plasma frequencies missed the measured ones by 13% in the median and were mostly too high, most of all in the magnets Fe and FeSn, at 1.7 and 2.6 times the measured."}, "notes": ["BoltzTraP2 interpolated the bands from 351 irreducible k-points. The sums over the Fermi surface are at 300 K, without spin–orbit coupling. The plasma frequency is Drude's, unscreened. All electrons are taken to have one mean free path λ, which isn't calculated. Correlations that make electrons heavier are left out.", "r²SCAN puts europium's filled 4f states too high, so the real crystal may be a semiconductor, with no Fermi surface.", "These are the figures of the magnetic order that is given, and can change much with that order.", "The remaining notes are on the crystal's structure and ground state.", "r²SCAN can make the volume of a compound of divalent Eu 5% too small.", "r²SCAN can choose the wrong magnetic order in a metal."], "caution": "Some of these results are doubtful; see the notes after them.", "values": {"plasma_frequency_eV": 0.95, "rms_fermi_velocity_1e5_m_per_s": 0.94, "resistivity_times_mean_free_path_1e-16_ohm_m2": 100, "lowest_plasma_frequency_eV": 0.16, "highest_plasma_frequency_eV": 1.5, "resistivity_times_mean_free_path_along_best_axis_1e-16_ohm_m2": 45.4, "resistivity_times_mean_free_path_along_worst_axis_1e-16_ohm_m2": null, "spin_polarisation_of_current_percent": -48}, "structure": {"cell": {"a": 3.969, "b": 27.15, "c": 5.643}, "sites": [["Eu", "4c", 0, 0.2845, 0.25], ["Eu", "4c", 0, 0.5555, 0.25], ["Ta", "4c", 0, 0.1593, 0.25], ["Ta", "4c", 0, 0.9457, 0.25], ["O", "4a", 0, 0, 0], ["O", "4c", 0, 0.4516, 0.25], ["O", "4c", 0, 0.6517, 0.25], ["O", "8f", 0, 0.1001, 0.0124], ["O", "8f", 0, 0.2079, 0.0082]], "relaxed_in": "r²SCAN", "starting_structure": "a measured one from the Crystallography Open Database"}, "ground_state": {"method": "r²SCAN", "program": "dft", "energy_above_hull_meV_per_atom": 0, "magnetic_order": "ferromagnetic", "kind_of_order_is_decided_in_this_method": false}, "notes_on_the_results": {"notes": ["The plasma frequency is 1.50 eV along a, 0.68 along c and 0.16 along b, with a root mean square of 0.95.", "The resistivity times λ is 45.4 × 10⁻¹⁶ Ω m² along a, 135 along c and 1900 along b, with a harmonic mean of 100. A product of over 999 isn't given as a value, since it is only rough, and the k-mesh's noise can make it far too low.", "The mean plasma frequency is 0.49 eV for the majority spin and 0.82 eV for the minority spin, which add in squares. In these sums the two spins have 0.48 and 0.06 states per eV and atom, with root-mean-square velocities of 0.51 and 2.42 × 10⁵ m/s. With one relaxation time, the current's spin polarisation is 48%, in favour of the minority spin.", "A plasma frequency under 0.2 eV may be mostly the k-mesh's noise.", "The remaining notes are on the crystal's structure and ground state.", "The magnetic order is undecided, since the lowest states are too close to rank with confidence.", "r²SCAN puts europium's filled 4f states too high, which often closes a gap, and then makes its magnetic order unreliable. In that functional the crystal's electrons nearly fill whole bands, so the real one may well be a semiconductor.", "Spin–orbit coupling takes the ground state's density of states at the Fermi level from 0.44 to 0.73 per eV per atom. So large a change may come from a sharp peak, and is then unreliable."]}, "run_times": {"this_property": ["r²SCAN single point with band energies, 5 runs (22 atoms, 405 k-points, spin-polarised): from 52 s (bands at 68 k-points) to 1.7 min (bands at 320 k-points) on 16 vCPUs (AMD EPYC), summing to 6.3 min.", "BoltzTraP2, band interpolation and Boltzmann transport, 3 runs (22 atoms, 34 bands): from 7 s (68 irreducible k-points) to 9 s (351 irreducible k-points) on 4 vCPUs (AMD EPYC), summing to 23 s.", "Together these used 1.7 vCPU-hours."]}}